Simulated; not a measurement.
{"formula": "GaAlF6", "space_group": "R-3", "property": "point defect", "of": {"defect": "interstitial Al"}, "method": {"name": "HSE06 supercell at one k-point, with the atoms held where r²SCAN left them after a search in PBEsol, and corrected for its size", "program": "VASP 6.6.1, with our DFT code for the band gap and the permittivities, and pydefect 0.10.1 for the correction"}, "notes": ["Charges from +3 to +1 were calculated, in a supercell of 64 atoms whose images lie 9.8 Å apart. There, at one mean-value k-point, away from Γ, VASP relaxed ten defect structures with PBEsol, and then, with r²SCAN, the best at each charge that the defect held. A relaxation stops, often at its first step in the second functional, once it is predicted to gain under 4 meV more in the first or 8 meV in the second, and that gain is counted. One that runs out of steps may have up to 50 meV left. The size correction (after Kumagai and Oba) uses a static permittivity of 5.2 to 5.7 by axis.", "The remaining notes are on the crystal's structure and ground state.", "The gap of a halide in r²SCAN is typically 25 to 35% too narrow, by our tests."], "caution": "Some of these results are doubtful; see the notes after them.", "structure": {"cell": {"a": 4.903, "c": 12.792}, "sites": [["Ga", "3a", 0, 0, 0], ["Al", "3b", 0, 0, 0.5], ["F", "18f", 0.0082, 0.3986, 0.2481]], "relaxed_in": "r²SCAN", "starting_structure": "a calculated one from the Alexandria database"}, "values": {"host_band_gap_eV": 8.92, "stable_charges": null, "transition_levels": [{"charges": "+3/+1", "above_valence_band_eV": 5.89, "below_conduction_band_eV": 3.04}, {"charges": "+1/0", "above_valence_band_eV": null, "below_conduction_band_eV": null}]}, "ground_state": {"method": "r²SCAN", "program": "our DFT code", "energy_above_hull_meV_per_atom": 4, "magnetic_order": "none"}, "notes_on_the_results": {"notes": ["VASP then ran HSE06 on three of the defect's structures and on the perfect cell, with the atoms held. Those are the states that were stable in r²SCAN or might become so, and the hybrid hasn't tested any other charge. The valence-band top is the perfect cell's highest level, moved by r²SCAN's step from its k-point to the true top, and the gap of 8.9 eV is HSE06's by our DFT code.", "The study in r²SCAN has these doubts. No charge more negative than +1 was calculated. The defect may rearrange again to take more carriers, so which of those are stable isn't known. The hybrid ran only on its structures, so a level beside a charge of 0 isn't settled here either.", "As the Fermi level rises through the gap, the defect's charge seems to go from +3 to +1, then 0. (+3/+1) lies 5.89 eV above the valence-band top and 3.04 eV below the conduction-band bottom. It takes more than one electron at once (negative U), and there the charge +2 lies 0.38 eV higher. (+1/0) isn't settled: at a charge of 0, its electron might trap itself in so polar a crystal, and no distortion that would trap it was calculated. It isn't known whether the defect can turn negative.", "Counting from the valence-band top, the study from r²SCAN's energies, in the same gap, has (+3/+1) at 5.86 eV; (+1/0) not settled. Not all of that study's levels are settled.", "At a charge of +3, it has 6 F at 1.75 to 1.94 Å, and one Ga atom has moved 2.0 Å away from it. At a charge of +1, it has 4 F at 1.73 to 1.85 Å, and one Ga atom has moved 0.8 Å away from it.", "Only its likeliest places were calculated, so a lower one may have been missed. At a charge of +3 it has pushed one Ga so far that it may have taken that atom's site, and left that atom as the interstitial. The two may then cost less apart. Only the nearest neighbours are listed, so longer bonds may be left out.", "HSE06 often makes so wide a gap too narrow, by a few tenths of an eV or, in the widest, by over 2 eV, so levels may lie further from one edge or both than is given, and one just inside the true gap may be missed."], "on_the_method": {"known_error": "This sort of defect wasn't checked systematically, but donors' levels deeper than 0.1 eV were 0.3 eV from measured ones on average, and anion vacancies' 0.5 eV."}}, "run_times": {"this_property": ["Our DFT code, r²SCAN single point (8 atoms, 100 k-points): 5 s on 4 vCPUs (AMD EPYC).", "Our DFT code, HSE06 single point with band energies (8 atoms, 4×4×4 k-mesh, bands at 1 k-point): 15 s on 16 vCPUs (AMD EPYC).", "Our DFT code, r²SCAN single point with band energies (8 atoms, 6×6×6 k-mesh, bands at 4 k-points): 6 s on 4 vCPUs (AMD EPYC).", "Our DFT code, r²SCAN DFPT Γ-point phonons, permittivity and Born charges with their ground state (8 atoms, 100 k-points, further k-points of its own for the field's response): 11 s on 16 vCPUs (AMD EPYC).", "pydefect, finite-size charge corrections, 16 runs: 2 s each on 4 vCPUs, summing to 32 s.", "Its runs, timed or not, include those on the perfect crystal, and the semilocal search for the defect's structures."]}}